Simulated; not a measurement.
{"formula": "HgTe", "space_group": "F-43m", "property": "relaxed structure and ground state", "method": {"name": "PBEsol", "program": "dft", "in_general": "The crystal is relaxed with density functional theory in a plane-wave PAW code, using PBEsol, a GGA functional, with spin. DFT starts from a learned potential's guess (PET-MAD or PET-OMat) where that lies near the starting structure, and from the starting structure too where the guess goes far. A few collinear magnetic orders are tried wherever a moment survives, and the relaxation keeps the starting symmetry unless such an order lowers it. All this is at 0 K, for perfectly ordered crystals, without zero-point energy, spin–orbit coupling, a Hubbard U or long-range dispersion forces."}, "structure": {"cell": {"a": 6.509}, "sites": [["Hg", "4a", 0, 0, 0], ["Te", "4c", 0.25, 0.25, 0.25]], "relaxed_in": "PBEsol", "starting_structure": "a measured one from the Crystallography Open Database", "before_relaxation": {"space_group": "F-43m", "cell": {"a": 6.46}, "sites": [["Hg", "4a", 0, 0, 0], ["Te", "4c", 0.25, 0.25, 0.25]]}}, "values": {"volume_Å3_per_atom": 34.47, "density_g_per_cm3": 7.91, "formation_energy_eV_per_atom": -0.145, "band_gap_eV": 0.0, "magnetic_order": "none"}, "measured": ["Measured at an unlisted temperature: a = 6.460 Å (Delves and Lewis, Journal of Physics and Chemistry of Solids 24, 549, 1963; COD 1537778). The relaxed volume is 2.3% larger."], "notes_on_the_results": {"notes": ["Relaxed HgTe: space group F-43m, 2 atoms in the primitive cell, 34.47 Å³ per atom, 7.91 g/cm³", "Neighbours: Hg has 4 Te at 2.82 Å [HgTe₄ tetrahedron]. Te has 4 Hg at 2.82 Å.", "Formation energy: −0.145 eV per atom, from solid Hg (space group R-3m) and trigonal Te (space group P3_121).", "Magnetism: no moments. No lower state came from starting with parallel spins.", "Band gap (PBEsol): none, or under 0.05 eV, as the valence and conduction bands touch or nearly do. The density of states at the Fermi level, averaged over about 0.1 eV, is under 0.02 per eV per atom."]}, "run_times": {"this_calculation": ["PBEsol single point, 4 runs (2 atoms): from 2 s (5×5×5 k-mesh, spin-polarised) to 10 s (9×9×9 k-mesh, spin-polarised, light settings) on 4 vCPUs (Intel Xeon), summing to 20 s.", "PBEsol relaxation, 2 runs (2 atoms): 33 s (11×11×11 k-mesh, 5 steps) and 38 s (15×15×15 k-mesh, 3 steps) on 4 vCPUs (Intel Xeon).", "PBEsol single point with band energies, 3 runs (2 atoms, 9×9×9 k-mesh): from 2 s (bands at 2 k-points) to 8 s (bands at 332 k-points) on 4 vCPUs (Intel Xeon), summing to 14 s.", "Together these used 7.0 vCPU-minutes."]}}